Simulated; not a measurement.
{"series": "Core levels after adsorption of tBuNH2 on hydroxylated SiO₂", "what_changes": "its form and face", "about": "These values are gathered from the members' own records, and the series may have further members that aren't given here. A pair of members is compared in the methods that have both. The methods disagree on it if two put it in opposite orders, each by more than any stated margin, and it's otherwise too close to tell if one is within that margin. Signs are counted likewise. A percentage is null where the mean size is within the margin. Agreement between methods doesn't show that they're right.", "quantities": [{"quantity": "N 1s binding energy from the clean face's vacuum level, in eV", "methods_and_checks": ["Plane-wave PAW DFT in VASP 6.6.1, as the difference of total energies with and without a core hole, corrected on a surface for the hole's periodic images. Each functional takes the same structure, which r²SCAN+rVV10 in our DFT code relaxed, mostly from a learned potential's proposal. Each element's binding energies are tied to one measured line, so the functionals' agreement on their size shows little, and it's their changes between members that test them. The runs have a frozen core, and on our test molecules r²SCAN's 2p shifts of Al, Si, P and S were on average 6 to 7% larger than all-electron PySCF's, by up to 0.6 eV, and some metals' were off by as large a share or more. A small shift whose initial- and final-state parts nearly cancel can be off by a larger one. A member with unlike atoms of an element gives the sort that its note names. Unless the quantity names an element, that atom can be of another element from one member to the next, as the one that binds comes first. Outside metals each face has its own zero, its vacuum level, so a change of binding energy between faces includes that of their potentials, and spectra wouldn't show it as it stands. Members can differ in their site and coverage, and their own records have the known errors."], "members": [{"member": "α-cristobalite SiO₂(101) with 4.9 single silanols per nm²", "note": "1s of N in tBuNH2 (which has no bond to the surface), bonded to 2 H and C; its sort is unchecked against measurements", "r²SCAN": 405.0, "HSE06": 405.02, "PBEsol": 405.02}, {"member": "amorphous SiO₂ with 4.1 OH per nm²", "note": "1s of N in tBuNH2 (which has no bond to the surface), bonded to 2 H and C; its sort is unchecked against measurements", "r²SCAN": 404.8, "HSE06": 404.84, "PBEsol": 404.79}], "agreement": {"margin": 0.1, "all methods": {"on_each_member's_sign": {"agree": 2, "disagree": 0}, "on_each_pair's_order": {"agree": 1, "disagree": 0}}, "HSE06 against r²SCAN": {"on_each_member's_sign": {"agree": 2, "disagree": 0}, "on_each_pair's_order": {"agree": 1, "disagree": 0}, "mean_difference": 0.03, "mean_absolute_difference_as_percent_of_the_mean_size": 0.0, "mean_absolute_difference_in_changes_between_members_as_percent_of_their_mean_size": 10.0}, "PBEsol against r²SCAN": {"on_each_member's_sign": {"agree": 2, "disagree": 0}, "on_each_pair's_order": {"agree": 1, "disagree": 0}, "mean_difference": 0.005, "mean_absolute_difference_as_percent_of_the_mean_size": 0.0, "mean_absolute_difference_in_changes_between_members_as_percent_of_their_mean_size": 15.0}}}, {"quantity": "shift from free tBuNH2's N bonded to 2 H and C, in eV", "methods_and_checks": ["Plane-wave PAW DFT in VASP 6.6.1, as the difference of total energies with and without a core hole, corrected on a surface for the hole's periodic images. Each functional takes the same structure, which r²SCAN+rVV10 in our DFT code relaxed, mostly from a learned potential's proposal. Each element's binding energies are tied to one measured line, so the functionals' agreement on their size shows little, and it's their changes between members that test them. The runs have a frozen core, and on our test molecules r²SCAN's 2p shifts of Al, Si, P and S were on average 6 to 7% larger than all-electron PySCF's, by up to 0.6 eV, and some metals' were off by as large a share or more. A small shift whose initial- and final-state parts nearly cancel can be off by a larger one. A member with unlike atoms of an element gives the sort that its note names. Unless the quantity names an element, that atom can be of another element from one member to the next, as the one that binds comes first. Outside metals each face has its own zero, its vacuum level, so a change of binding energy between faces includes that of their potentials, and spectra wouldn't show it as it stands. Members can differ in their site and coverage, and their own records have the known errors."], "members": [{"member": "α-cristobalite SiO₂(101) with 4.9 single silanols per nm²", "note": "1s of N in tBuNH2 (which has no bond to the surface), bonded to 2 H and C; counted from free tBuNH2's N bonded to 2 H and C; its sort is unchecked against measurements", "r²SCAN": 0.48, "HSE06": 0.48, "PBEsol": 0.45}, {"member": "amorphous SiO₂ with 4.1 OH per nm²", "note": "1s of N in tBuNH2 (which has no bond to the surface), bonded to 2 H and C; counted from free tBuNH2's N bonded to 2 H and C; its sort is unchecked against measurements", "r²SCAN": 0.28, "HSE06": 0.3, "PBEsol": 0.22}], "agreement": {"margin": 0.1, "all methods": {"on_each_member's_sign": {"agree": 2, "disagree": 0}, "on_each_pair's_order": {"agree": 1, "disagree": 0}}, "HSE06 against r²SCAN": {"on_each_member's_sign": {"agree": 2, "disagree": 0}, "on_each_pair's_order": {"agree": 1, "disagree": 0}, "mean_difference": 0.01, "mean_absolute_difference_as_percent_of_the_mean_size": 2.6, "mean_absolute_difference_in_changes_between_members_as_percent_of_their_mean_size": 10.0}, "PBEsol against r²SCAN": {"on_each_member's_sign": {"agree": 2, "disagree": 0}, "on_each_pair's_order": {"agree": 1, "disagree": 0}, "mean_difference": -0.045, "mean_absolute_difference_as_percent_of_the_mean_size": 11.8, "mean_absolute_difference_in_changes_between_members_as_percent_of_their_mean_size": 15.0}}}, {"quantity": "C 1s binding energy from the clean face's vacuum level, in eV", "methods_and_checks": ["Plane-wave PAW DFT in VASP 6.6.1, as the difference of total energies with and without a core hole, corrected on a surface for the hole's periodic images. Each functional takes the same structure, which r²SCAN+rVV10 in our DFT code relaxed, mostly from a learned potential's proposal. Each element's binding energies are tied to one measured line, so the functionals' agreement on their size shows little, and it's their changes between members that test them. The runs have a frozen core, and on our test molecules r²SCAN's 2p shifts of Al, Si, P and S were on average 6 to 7% larger than all-electron PySCF's, by up to 0.6 eV, and some metals' were off by as large a share or more. A small shift whose initial- and final-state parts nearly cancel can be off by a larger one. A member with unlike atoms of an element gives the sort that its note names. Unless the quantity names an element, that atom can be of another element from one member to the next, as the one that binds comes first. Outside metals each face has its own zero, its vacuum level, so a change of binding energy between faces includes that of their potentials, and spectra wouldn't show it as it stands. Members can differ in their site and coverage, and their own records have the known errors."], "members": [{"member": "α-cristobalite SiO₂(101) with 4.9 single silanols per nm²", "note": "1s of C in tBuNH2 (which has no bond to the surface), bonded to N and 3 C; its sort is unchecked against measurements", "r²SCAN": 291.64, "HSE06": 291.71, "PBEsol": 291.73}, {"member": "amorphous SiO₂ with 4.1 OH per nm²", "note": "1s of C in tBuNH2 (which has no bond to the surface), bonded to N and 3 C; its sort is unchecked against measurements", "r²SCAN": 291.45, "HSE06": 291.52, "PBEsol": 291.52}], "agreement": {"margin": 0.1, "all methods": {"on_each_member's_sign": {"agree": 2, "disagree": 0}, "on_each_pair's_order": {"agree": 1, "disagree": 0}}, "HSE06 against r²SCAN": {"on_each_member's_sign": {"agree": 2, "disagree": 0}, "on_each_pair's_order": {"agree": 1, "disagree": 0}, "mean_difference": 0.07, "mean_absolute_difference_as_percent_of_the_mean_size": 0.0, "mean_absolute_difference_in_changes_between_members_as_percent_of_their_mean_size": 0.0}, "PBEsol against r²SCAN": {"on_each_member's_sign": {"agree": 2, "disagree": 0}, "on_each_pair's_order": {"agree": 1, "disagree": 0}, "mean_difference": 0.08, "mean_absolute_difference_as_percent_of_the_mean_size": 0.0, "mean_absolute_difference_in_changes_between_members_as_percent_of_their_mean_size": 10.5}}}, {"quantity": "shift from free tBuNH2's C bonded to N and 3 C, in eV", "methods_and_checks": ["Plane-wave PAW DFT in VASP 6.6.1, as the difference of total energies with and without a core hole, corrected on a surface for the hole's periodic images. Each functional takes the same structure, which r²SCAN+rVV10 in our DFT code relaxed, mostly from a learned potential's proposal. Each element's binding energies are tied to one measured line, so the functionals' agreement on their size shows little, and it's their changes between members that test them. The runs have a frozen core, and on our test molecules r²SCAN's 2p shifts of Al, Si, P and S were on average 6 to 7% larger than all-electron PySCF's, by up to 0.6 eV, and some metals' were off by as large a share or more. A small shift whose initial- and final-state parts nearly cancel can be off by a larger one. A member with unlike atoms of an element gives the sort that its note names. Unless the quantity names an element, that atom can be of another element from one member to the next, as the one that binds comes first. Outside metals each face has its own zero, its vacuum level, so a change of binding energy between faces includes that of their potentials, and spectra wouldn't show it as it stands. Members can differ in their site and coverage, and their own records have the known errors."], "members": [{"member": "α-cristobalite SiO₂(101) with 4.9 single silanols per nm²", "note": "1s of C in tBuNH2 (which has no bond to the surface), bonded to N and 3 C; counted from free tBuNH2's C bonded to N and 3 C; its sort is unchecked against measurements", "r²SCAN": 0.16, "HSE06": 0.16, "PBEsol": 0.12}, {"member": "amorphous SiO₂ with 4.1 OH per nm²", "note": "1s of C in tBuNH2 (which has no bond to the surface), bonded to N and 3 C; counted from free tBuNH2's C bonded to N and 3 C; its sort is unchecked against measurements", "r²SCAN": -0.03, "HSE06": -0.03, "PBEsol": -0.09}], "agreement": {"margin": 0.1, "all methods": {"on_each_member's_sign": {"agree": 1, "disagree": 0, "too_close_to_tell": 1}, "on_each_pair's_order": {"agree": 1, "disagree": 0}}, "HSE06 against r²SCAN": {"on_each_member's_sign": {"agree": 1, "disagree": 0, "too_close_to_tell": 1}, "on_each_pair's_order": {"agree": 1, "disagree": 0}, "mean_difference": 0.0, "mean_absolute_difference_as_percent_of_the_mean_size": null, "mean_absolute_difference_in_changes_between_members_as_percent_of_their_mean_size": 0.0}, "PBEsol against r²SCAN": {"on_each_member's_sign": {"agree": 1, "disagree": 0, "too_close_to_tell": 1}, "on_each_pair's_order": {"agree": 1, "disagree": 0}, "mean_difference": -0.05, "mean_absolute_difference_as_percent_of_the_mean_size": null, "mean_absolute_difference_in_changes_between_members_as_percent_of_their_mean_size": 10.5}}}, {"quantity": "shift from free tBuNH2's C bonded to 3 H and C, in eV", "methods_and_checks": ["Plane-wave PAW DFT in VASP 6.6.1, as the difference of total energies with and without a core hole, corrected on a surface for the hole's periodic images. Each functional takes the same structure, which r²SCAN+rVV10 in our DFT code relaxed, mostly from a learned potential's proposal. Each element's binding energies are tied to one measured line, so the functionals' agreement on their size shows little, and it's their changes between members that test them. The runs have a frozen core, and on our test molecules r²SCAN's 2p shifts of Al, Si, P and S were on average 6 to 7% larger than all-electron PySCF's, by up to 0.6 eV, and some metals' were off by as large a share or more. A small shift whose initial- and final-state parts nearly cancel can be off by a larger one. A member with unlike atoms of an element gives the sort that its note names. Unless the quantity names an element, that atom can be of another element from one member to the next, as the one that binds comes first. Outside metals each face has its own zero, its vacuum level, so a change of binding energy between faces includes that of their potentials, and spectra wouldn't show it as it stands. Members can differ in their site and coverage, and their own records have the known errors."], "members": [{"member": "α-cristobalite SiO₂(101) with 4.9 single silanols per nm²", "note": "1s of C in tBuNH2 (which has no bond to the surface), bonded to 3 H and C; counted from free tBuNH2's C bonded to 3 H and C; its sort is unchecked against measurements", "r²SCAN": 0.06, "HSE06": 0.06, "PBEsol": 0.03}, {"member": "amorphous SiO₂ with 4.1 OH per nm²", "note": "1s of C in tBuNH2 (which has no bond to the surface), bonded to 3 H and C; counted from free tBuNH2's C bonded to 3 H and C; its sort is unchecked against measurements", "r²SCAN": -0.31, "HSE06": -0.32, "PBEsol": -0.38}], "agreement": {"margin": 0.1, "all methods": {"on_each_member's_sign": {"agree": 1, "disagree": 0, "too_close_to_tell": 1}, "on_each_pair's_order": {"agree": 1, "disagree": 0}}, "HSE06 against r²SCAN": {"on_each_member's_sign": {"agree": 1, "disagree": 0, "too_close_to_tell": 1}, "on_each_pair's_order": {"agree": 1, "disagree": 0}, "mean_difference": -0.005, "mean_absolute_difference_as_percent_of_the_mean_size": 2.7, "mean_absolute_difference_in_changes_between_members_as_percent_of_their_mean_size": 2.7}, "PBEsol against r²SCAN": {"on_each_member's_sign": {"agree": 1, "disagree": 0, "too_close_to_tell": 1}, "on_each_pair's_order": {"agree": 1, "disagree": 0}, "mean_difference": -0.05, "mean_absolute_difference_as_percent_of_the_mean_size": 27.0, "mean_absolute_difference_in_changes_between_members_as_percent_of_their_mean_size": 10.8}}}]}